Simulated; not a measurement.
{"formula": "Ba4LaCrTi4O15", "space_group": "Cmmm", "property": "orbital make-up of the electronic states", "method": {"name": "r²SCAN+U (U = 1 eV on Cr and 1.4 eV on Ti), with Löwdin's projections of the states", "program": "our DFT code", "known_error": "In our tests on eleven compounds of Cr to Ni, VASP's U, which acts on other orbitals than our DFT code's, gave the d states 1 to 9 points more of the valence edge, in one made the lowest empty state another band's, and moved the d states' centre up by up to 0.4 eV and the anion's p down by up to 0.6 in the five where those were compared, while another choice of orbitals often changes a share by 10 to 60% of itself."}, "notes": ["Our DFT code projects the states on free atoms' orbitals, made orthogonal by Löwdin's method, and our own script averages over energy, so counts and shares are approximate.", "A shell's centre is the mean energy of the middle 80% of its filled states, over all its element's atoms, and its marks are the means around their 10% and 90% points. Its count includes its share of the bonds, so a formally empty shell has one too.", "What a shell has below the lowest energy that is counted, as in the 2s bands of N, O and F, is left out, so its count can be short.", "Energies are from the valence-band top, and states are counted down to −12 eV, or −17 for Ba 5p. A shell may have gaps between its marks, so its centre is a mean and needn't be a level. Weight in a distant band can pull a mark far out, and the centre too.", "The U lowers the filled states of the shell that it acts on and raises the empty ones, so these figures depend on its size.", "The shares of the highest filled and the lowest empty state are means over any states that are degenerate with them. Those within 0.3 eV can differ, since a flatter band nearby can outweigh that state.", "The rest of the states lies in shells that aren't named, such as most elements' outer s, or in no orbital, as between the atoms. Most metals' empty p shells aren't projected on, so their neighbours' counts and shares take in part of that weight.", "The empty d shell of Ba is projected on for the shares, and not for the counts.", "The d shells of Ba and La are wide enough to take in part of the neighbours' states, so their weight in the filled states can be too high.", "The f shell of La is empty in the free atom, so its count is mixed in from other states, and its weight in the filled states depends much on the projection.", "These states are calculated without spin–orbit coupling, which would split Ba 5p.", "The remaining notes are on the crystal's structure and ground state.", "In our tests on oxides, the gap in r²SCAN with a U missed measured ones by 0.5 eV on average, and was about as often too wide as too narrow.", "r²SCAN+U can choose the wrong magnetic order, or give one to a crystal that really has none."], "values": {"filled_shells": {"Ba 5p": {"electrons_per_atom": 5.9, "centre_eV": -10.74, "lower_mark_eV": -11.1, "upper_mark_eV": -8.7}, "La 5d": {"electrons_per_atom": 1.1, "centre_eV": -3.22, "lower_mark_eV": -4.8, "upper_mark_eV": -1.2}, "La 4f": {"electrons_per_atom": 0.2, "centre_eV": -2.18, "lower_mark_eV": -4.2, "upper_mark_eV": -0.8}, "Cr 3d": {"electrons_per_atom": 4.1, "centre_eV": -2.12, "lower_mark_eV": -4.5, "upper_mark_eV": 0.0}, "Ti 3d": {"electrons_per_atom": 1.9, "centre_eV": -3.72, "lower_mark_eV": -4.9, "upper_mark_eV": -2.2}, "O 2p": {"electrons_per_atom": 5.1, "centre_eV": -2.74, "lower_mark_eV": -4.6, "upper_mark_eV": -1.2}}, "shares_within_0.3_eV_of_the_valence_band_top_percent": {"Cr 3d": 55, "O 2p": 37, "Ti 3d": 2, "La 5d": 2, "Ba 5d": 1, "the rest": 3}, "shares_within_0.3_eV_of_the_conduction_band_bottom_percent": {"Ti 3d": 90, "O 2p": 5, "Ba 5d": 2, "Cr 3d": 1, "the rest": 1}, "shares_of_the_highest_filled_state_percent": {"Cr 3d": 52, "O 2p": 40, "Ba 5d": 2, "La 5d": 1, "Ti 3d": 1, "La 4f": 1, "the rest": 3}, "shares_of_the_lowest_empty_state_percent": {"Ti 3d": 92, "Ba 5d": 4, "O 2p": 3}}, "structure": {"cell": {"a": 5.635, "b": 28.023, "c": 3.975}, "sites": [["Ba", "4i", 0, 0.1996, 0], ["Ba", "4i", 0, 0.4019, 0], ["La", "2a", 0, 0, 0], ["Cr", "2c", 0.5, 0, 0.5], ["Ti", "4j", 0, 0.098, 0.5], ["Ti", "4j", 0, 0.3006, 0.5], ["O", "2b", 0.5, 0, 0], ["O", "4f", 0.25, 0.25, 0.5], ["O", "4i", 0, 0.0958, 0], ["O", "4i", 0, 0.3004, 0], ["O", "8q", 0.2359, 0.0477, 0.5], ["O", "8q", 0.2496, 0.3511, 0.5]], "relaxed_in": "r²SCAN+U (U = 1 eV on Cr and 1.4 eV on Ti)", "starting_structure": "a calculated one from the Alexandria database"}, "ground_state": {"method": "r²SCAN+U", "program": "our DFT code", "energy_above_hull_meV_per_atom": 8, "magnetic_order": "antiferromagnetic"}, "notes_on_the_results": {"notes": ["The highest energy at which Ba 5p holds most of the states is −10.39 eV, and the next band begins 4.90 eV above that."]}, "run_times": {"this_property": ["Our DFT code, r²SCAN+U single point with density of states, 2 runs (50 atoms, 48 k-points, 324-point k-mesh for the density of states, spin-polarised): 4.0 to 4.1 min each on 16 vCPUs (AMD EPYC).", "Of these, the runs added for the analysis of the shells (methods run: r²SCAN+U) used 66 vCPU-minutes.", "Of these, the runs added for the analysis of the band edges (methods run: r²SCAN+U) used 65 vCPU-minutes.", "A calculation may also rest on runs that weren't added for it."]}}